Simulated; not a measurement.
{"property": "capture of carriers at a defect's level", "host": "bixbyite In₂O₃", "formula": "In2O3", "space_group": "Ia-3", "defect": "C on a site of O next to a vacancy of O", "symbol": "C_O–v_O", "level": "(+2/+1)", "series": ["Capture at the levels of C_O–v_O in bixbyite In₂O₃", "Capture at the (+2/+1) level of C_O in bixbyite In₂O₃, alone and with a neighbouring defect", "Capture at the (+2/+1) level of v_O in bixbyite In₂O₃, alone and with a neighbouring defect"], "method": "Every value is calculated by DFT, and not measured, in our plane-wave PAW DFT code. Each is under its method's name: the screened hybrid HSE06; DD-r²SCAN, which is r²SCAN with a share of 1/ε∞ = 0.232 of unscreened exact exchange; the middle-range hybrid HISS; or plain r²SCAN, whose gap is too narrow. The cell has 160 sites, on r²SCAN's lattice, with one mean-value k-point and smooth cutoffs centred on 510 eV (HSE06 and HISS) and 540 eV (DD-r²SCAN and r²SCAN). Each charge's start came from a search of many sites, shapes and spins in r²SCAN and HSE06, on an earlier build. HSE06 relaxed those starts. To find two states that a downhill path joins, one charge's structure is then given the other charge and relaxed. Each method relaxed both states at those spins, and followed each along the line through the minima, with closed shells kept unpolarised. Lower electronic states were searched for at both minima's structures, and not at the other points. The points take a looser SCF tolerance than the default, which moved a test's energy by under 0.2 meV. Where the carrier leaves its orbital on the defect, the difference of the two curves is extended as a straight line. Levels have Kumagai and Oba's correction (Phys. Rev. B 89, 195205), and count from that method's own band edges. The ions beyond the cell are added, as a second vibration that a point charge displaces, to the relaxation energies, Huang–Rhys factors, light, barriers and cross-sections. Cross-sections follow Alkauskas, Yan and Van de Walle (Phys. Rev. B 90, 075202), on each method's anharmonic curves. All take HSE06's electron–phonon coupling with the bands within 26 meV of the edge, uncorrected for the cell's charge, and a point charge's Sommerfeld factor at HSE06's harmonic mean mass. That analysis is by our own code. There is no spin–orbit coupling, dispersion term, vibrational entropy or narrowing of the gap by vibrations.", "lab_check": {"result": "This kind missed most of the marks that were set before it was compared with measurements. Only its levels passed. The figures are HSE06's, mostly for Si, Ge and GaN, and no gate oxide or silicon nitride was checked.", "levels": "Passed in HSE06 and DD-r²SCAN, and missed in the other two. 55 of 57 were found, and missed by 0.13 eV on average (10% of the gap), and by up to 0.67. DD-r²SCAN's missed by 0.13, HISS's by 0.18 and r²SCAN's by 0.28. Differences within a host missed by 0.14 eV, which is 90% of their mean size, though those over 0.2 eV had the right sign in 93% of pairs. The only three in oxides (Ga₂O₃ and ZnO) were all about 0.4 eV too shallow (34 to 71% of their depth). HSE06's gaps of GaN and AlN are 8% too narrow, and the other hybrids' 5 to 16% too wide. Oxides' gaps may be further off.", "relaxation_energies": "Missed. 20 were too large by 0.17 eV on average (53% of the measured mean), as an offset and not a factor, and the other hybrids' were larger still. In GaN about 0.07 eV of that comes from how the measured ones are defined. Changes within a host were good to 28%, and those over 0.1 eV had the right sign in 96% of pairs. Ten phonon energies were 37% too low, largely as they leave out the ions beyond the cell.", "light": "Missed. All 16 energies were too low, by 0.45 eV on average (17%; DD-r²SCAN's missed by 12% and HISS's by 11%) and by up to 1.3 in ZnO, though changes over 0.2 eV within a host all had the right sign. Ten widths in GaN were within 11% on average, but their order was unreliable.", "cross_sections": "Missed badly. 30 of 44 got a value. The 16 that release under three times their relaxation energy were off by a median factor of 10, and by up to 10⁵. The other 14 were off by a median factor of about 6,000, and by up to 10¹⁰ or more, nearly all too low, as were all 7 at attractive centres.", "barriers": "Missed. The cross-sections' own had a value for only 11, which missed by 0.02 eV on average, or as much as their size. Of the 16 classical barriers on the curves, 8 were under 0.1 eV, and the rest were 0.12 to 2.3 eV. So a high barrier or a small cross-section here doesn't show that the real capture is slow."}, "known_error": "A random sample, of 69 levels of 25 defects, was repeated in HSE06 in a cell about twice as large, at one k-point. In gaps over 2 eV the levels moved by 0.3% of the gap on average, the relaxation energies by 1.5% of their mean and the barriers by 5% of theirs. In narrower gaps those were 1.3%, 7% and 27%, the last mostly in a few cases. Cross-sections typically moved under twofold, but at worst by over 10⁵ (in Ge). By the later, fuller set of those repeats, about one in nine distances between the minima, and one in seven Huang–Rhys factors, moved by 10% or more. Searching 26 crossings in all coordinates changed their barriers by about 20% of their mean, and lowered 5 by over 0.1 eV. In a small cell, VASP's HSE06 repeated 172 sums of the two relaxation energies to 0.3% of their mean in the wider gaps, and to 0.5% in the narrower. In one more it ended in another electronic state, and was 55% higher. A barrier that rests on an extended curve is rough. Searching 61 defects again, with three times the random moves, found a lower state at 7 of their 183 stable charges (4%).", "definitions": "Q is the mass-weighted distance along the straight line from the higher charge's minimum (x = 0) to the lower's (x = 1). A charge's relaxation energy is its energy at the other's structure above its own minimum. Its phonon energy is from the cell's curvature along Q about that minimum, and its Huang–Rhys factor counts the phonons in its relaxation. A barrier on the curves is the least classical energy at which the two states meet, with the carrier at its band's edge. Tunnelling or a crossing off the line can make a real activation energy far lower, and a repulsive centre's field adds to it. Marcus's is (released − λ)²/4λ, for the mean relaxation energy λ, where the two are within twofold. A capture is inverted if it releases more than the final charge's relaxation energy. Light's energies are vertical ones, between the level and that band's edge. They're given where they lie in the gap and both charges keep the carrier on the defect, and don't show that it glows. A width is at half height, for a Gaussian. It takes one vibration along the line for all those in the cell, and so is narrower than they would give wherever soft and stiff ones both take part. A cross-section is for direct capture by many phonons alone, into one final structure, and is the coefficient over √(3kT/m), with the density-of-states mass. It leaves out capture through excited or hydrogen-like states, other vibrations, Auger capture and light, so a real one can be far larger. The carrier is taken to be in its band, though many oxides trap holes by themselves. A host's atom between the sites, with an empty site beside it, has sometimes just swung aside by about 1 Å, with its bonds whole. A small v is a vacancy.", "notes_with_values_in_HSE06_unless_they_name_another_method": ["In this host HSE06 traps a hole with no defect, about 0.12 eV from its band's edge. So a defect binds one only by as much as its level is deeper than that.", "Some of these results are doubtful; see the notes after them."], "band_gap_eV": {"HSE06": 2.6, "DD-r²SCAN": 3.52, "HISS": 3.55, "r²SCAN": 1.67}, "level_above_valence_band_eV": {"HSE06": 2.11, "DD-r²SCAN": 2.33, "HISS": 2.51, "r²SCAN": 1.18}, "distance_between_the_minima_u½Å": {"HSE06": 6.83, "DD-r²SCAN": 6.69, "HISS": 6.91, "r²SCAN": 6.52}, "longest_move_of_an_atom_Å": {"HSE06": 0.9, "DD-r²SCAN": 0.9, "HISS": 0.92, "r²SCAN": 0.88}, "part_of_each_relaxation_energy_from_ions_beyond_the_cell_eV": 0.22, "states": [{"charge": 2, "net_spin_μB": 0, "structure_in_HSE06": "One C lies 0.86 Å from a 4-fold site of O, with 1 O at 1.49 Å and 3 In at 2.14 to 2.21 Å. A 4-fold site of O is empty, 2.79 Å from the C. Of the host's other atoms, these have drawn apart: In–O from 2.23 to 3.20 Å.", "relaxation_energy_eV": {"HSE06": 1.61, "DD-r²SCAN": 1.5, "HISS": 1.64, "r²SCAN": 1.23}, "phonon_energy_meV": {"HSE06": 55, "DD-r²SCAN": 52, "HISS": 55, "r²SCAN": 51}, "Huang_Rhys_factor": {"HSE06": 29.0, "DD-r²SCAN": 28.0, "HISS": 29.0, "r²SCAN": 23.0}}, {"charge": 1, "net_spin_μB": 1, "structure_in_HSE06": "One C lies on a 4-fold site of O, with 4 In at 2.11 to 2.46 Å. A 4-fold site of O is empty, 2.64 Å from the C.", "relaxation_is_a_rough_one_from_an_extended_curve_in": "HSE06, DD-r²SCAN, HISS and r²SCAN", "relaxation_energy_eV": {"HSE06": 2.9, "DD-r²SCAN": 3.4, "HISS": 3.58, "r²SCAN": 2.41}, "phonon_energy_meV": {"HSE06": 36, "DD-r²SCAN": 37, "HISS": 38, "r²SCAN": 36}, "Huang_Rhys_factor": {"HSE06": 77.0, "DD-r²SCAN": 88.0, "HISS": 93.0, "r²SCAN": 64.0}}], "electron_capture": {"reaction": "C_O–v_O(+2) + e⁻ → C_O–v_O(+1)", "centre": "attractive", "energy_released_eV": {"HSE06": 0.5, "DD-r²SCAN": 1.19, "HISS": 1.04, "r²SCAN": 0.49}, "barrier_rests_on_an_extended_curve_in": "HSE06, DD-r²SCAN and HISS", "Marcus's_barrier_eV": {"HSE06": 0.34, "r²SCAN": 0.24}, "absorbed_light_that_frees_the_carrier_eV": {"HSE06": 2.11, "DD-r²SCAN": 2.69, "HISS": 2.68}, "doubts_on_the_cross_section": "An attractive centre often captures much faster through its hydrogen-like states.", "direct_multiphonon_cross_section_at_300_K_cm²": {"HSE06": "under 1e-24", "DD-r²SCAN": 6e-24, "HISS": "under 1e-24", "r²SCAN": 1.2e-24}, "in_HSE06": {"coupling_eV_per_u½Å": 0.015, "coupling_taken_at": "C_O–v_O(+1)", "Sommerfeld_factor_at_300_K": 14.0}}, "hole_capture": {"reaction": "C_O–v_O(+1) + h⁺ → C_O–v_O(+2)", "centre": "repulsive", "energy_released_eV": {"HSE06": 2.11, "DD-r²SCAN": 2.33, "HISS": 2.51, "r²SCAN": 1.18}, "barrier_on_the_curves_eV": {"r²SCAN": 0.0}, "Marcus's_barrier_eV": {"HSE06": 0.0, "r²SCAN": 0.06}, "emitted_light_eV": {"HSE06": 0.5, "DD-r²SCAN": 0.83, "HISS": 0.87}, "its_width_at_0_K_eV": {"HSE06": 0.33, "DD-r²SCAN": 0.33, "HISS": 0.34}, "doubts_on_the_cross_section": "In HSE06, DD-r²SCAN and HISS the curves cross close to the minimum at which the coupling was taken, where a coupling that is linear in the move vanishes, so the cross-section may be off tenfold or more, mostly by being too small. A point charge overstates the repulsion of so heavy or weakly screened a carrier.", "direct_multiphonon_cross_section_at_300_K_cm²": {"HSE06": 6e-24, "DD-r²SCAN": "under 1e-24", "HISS": "under 1e-24"}, "in_HSE06": {"coupling_eV_per_u½Å": 0.0083, "coupling_taken_at": "C_O–v_O(+1)", "Sommerfeld_factor_at_300_K": 3.1e-06, "coefficient_at_300_K_cm³_per_s": 3.2e-17, "cross_section_cm²": {"150 K": "under 1e-24", "450 K": 7.2e-23}, "its_activation_energy_near_300_K_eV": 0.16}}, "agreement_between_methods": {"the_level_lies": {"in the gap's upper half": "HSE06, DD-r²SCAN, HISS and r²SCAN"}, "the_lower_barrier_on_the_curves_is": {"the hole's": "HSE06, DD-r²SCAN, HISS and r²SCAN"}, "the_electron's_capture_is": {"not inverted": "HSE06, DD-r²SCAN, HISS and r²SCAN"}, "the_hole's_capture_is": {"inverted": "HSE06, DD-r²SCAN and HISS", "not inverted": "r²SCAN"}, "range_of_λ_among_the_hybrids_as_percent_of_its_mean": 15}, "atoms_in_HSE06": {"orbital_that_takes_the_carrier": "By Löwdin's projections at x = 0.5 and one k-point, which can make like atoms differ, it has 45% on C1 (mostly p), 15% on O1 (mostly p) and 6% on In6 (mostly s), and 6% on the half of the atoms that is furthest from the defect.", "bonds_and_near_distances_that_change_most_Å_from_+2_to_+1": ["O1–C1 1.489 → 2.931", "In7–O1 3.201 → 2.205", "In6–C1 3.220 → 2.455", "In1–O1 2.438 → 2.186", "In2–In3 3.475 → 3.599", "In1–O7 2.145 → 2.256", "In8–O8 2.237 → 2.130", "In3–In4 3.675 → 3.630", "In2–In4 4.253 → 4.212"], "shortest_distances_between_a_vacancy's_neighbours_Å": ["In–In 3.47 → 3.60 (3.36 in the perfect crystal)", "In–In 3.68 → 3.63 (3.37 in the perfect crystal)", "In–In 3.65 → 3.67 (3.37 in the perfect crystal)", "In–In 3.68 → 3.69 (3.36 in the perfect crystal)", "In–In 4.25 → 4.21 (3.84 in the perfect crystal)", "In–In 4.26 → 4.28 (3.86 in the perfect crystal)"], "columns": "atom | place at x = 0, in Å from the defect's middle | move to x = 1, in Å | moments at x = 0 and 1, in μB | Bader charges likewise", "nearest_atoms": ["C1 | 0.53 1.22 0.45 | -0.53 0.12 -0.46 | 0.00 0.59 | -0.62 -1.22", "O1 | 1.64 1.02 1.41 | 0.57 0.51 0.48 | 0.00 0.04 | -1.20 -1.30", "In1 | 0.95 3.28 0.82 | 0.08 -0.21 0.06 | 0.00 0.04 | 1.79 1.84", "In2 | -1.40 0.37 1.10 | -0.14 -0.04 -0.05 | 0.00 0.03 | 1.63 1.69", "In3 | 0.85 0.33 -1.55 | -0.03 -0.03 -0.12 | 0.00 0.03 | 1.68 1.72", "In4 | -1.53 -2.41 -2.11 | -0.02 0.00 -0.03 | 0.00 0.00 | 1.90 1.90", "O2 | -0.04 -1.14 -2.92 | -0.02 -0.03 -0.07 | 0.00 0.00 | -1.29 -1.30", "In5 | 1.27 -2.16 1.09 | -0.01 0.08 -0.01 | 0.00 0.00 | 1.92 1.91", "O3 | 2.20 -1.02 -0.50 | -0.03 0.12 0.03 | 0.00 0.01 | -1.30 -1.31", "O4 | -2.32 -3.32 -0.43 | 0.00 0.02 0.00 | 0.00 0.00 | -1.31 -1.31", "In6 | -1.58 2.84 -1.36 | 0.07 -0.07 0.04 | 0.00 0.09 | 1.93 1.90", "O5 | -2.71 1.22 -0.51 | -0.16 0.00 -0.03 | 0.00 0.05 | -1.31 -1.30", "O6 | -0.50 1.68 -2.75 | -0.03 0.01 -0.15 | 0.00 0.05 | -1.31 -1.31", "O7 | -0.23 4.36 -0.60 | 0.06 -0.03 0.06 | 0.00 0.03 | -1.31 -1.31", "In7 | 3.66 2.81 3.14 | -0.06 -0.06 -0.04 | 0.00 0.00 | 1.94 1.97", "O8 | 4.80 1.20 2.30 | 0.16 -0.01 0.02 | 0.00 0.00 | -1.30 -1.31", "In8 | 6.46 0.23 3.45 | 0.03 -0.01 -0.01 | 0.00 0.00 | 1.97 1.97"]}, "curves_in_HSE06": {"columns": "x | Q in u½Å | the cell's energy in eV above its own minimum, of C_O–v_O(+2) | of C_O–v_O(+1). Brackets mark a point that the curve leaves out, as one charge's electrons are changing their state there or before it, and a dash one that wasn't obtained.", "points": ["-0.29 | -2.01 | 2.684 | (3.354)", "-0.24 | -1.63 | 1.463 | (2.127)", "-0.17 | -1.18 | 0.622 | (1.279)", "-0.14 | -0.94 | 0.350 | (1.004)", "0.00 | 0.00 | 0.000 | (0.641)", "0.12 | 0.85 | 0.139 | (0.770)", "0.25 | 1.71 | 0.402 | (1.021)", "0.38 | 2.56 | 0.657 | (1.253)", "0.50 | 3.42 | 0.858 | 1.158", "0.62 | 4.27 | 1.000 | 0.722", "0.75 | 5.12 | 1.106 | 0.351", "0.88 | 5.98 | 1.215 | 0.096", "1.00 | 6.83 | 1.388 | 0.000", "1.15 | 7.88 | 1.811 | 0.191", "1.27 | 8.65 | 2.382 | 0.647", "1.37 | 9.37 | 3.269 | 1.457", "1.47 | 10.04 | 4.527 | 2.669"]}, "host_crystal": {"primitive_cell_Å": ["5.0785 5.0785 5.0785", "5.0785 -5.0785 -5.0785", "-5.0785 5.0785 -5.0785"], "supercell_matrix": [[-1, 1, 0], [-1, -1, -2], [-1, -2, -1]], "nearest_image_Å": 14.4, "means_over_directions_in_r²SCAN": {"optical_permittivity": 4.31, "static_permittivity": 10.5, "mean_longitudinal_optical_phonon_meV": 70}, "masses_of_one_band_and_valley_in_HSE06": {"electron": {"density_of_states": 0.22, "harmonic_mean": 0.22}, "hole": {"density_of_states": 5.0, "harmonic_mean": 4.4}}}, "notes_on_the_results": {"notes_with_values_in_HSE06_unless_they_name_another_method": ["C_O–v_O(+2) is never the lowest charge (a negative U), by at least 0.09 eV: +4 and 0 are equal at 2.16 eV from the valence band's edge.", "At the other charge's structure C_O–v_O(+2) has a lower electronic state than the one whose values are given: by 0.08 eV in HSE06 (net spin 0 μB), 0.19 eV in DD-r²SCAN (net spin 0 μB), 0.11 eV in HISS (net spin 0 μB) and 0.11 eV in r²SCAN (net spin 0 μB).", "C_O–v_O(+1) is never the lowest charge (a negative U), by at least 0.04 eV: +4 and 0 are equal at 2.16 eV from the valence band's edge.", "When the lowest C_O–v_O(+2) was given an electron, a carrier stayed spread over the cell as it relaxed.", "In HSE06, DD-r²SCAN, HISS and r²SCAN an atom moves by over 0.6 Å, so one straight vibration describes the change only roughly."]}, "run_times": ["HSE06 relaxation and search for lower electronic states in our DFT code, 4 runs (159 atoms): 24 to 48 s each on one H100.", "HSE06 in our DFT code: both charges' relaxations, the points of both curves, and the searches for lower electronic states (159 atoms): 322 s on one H100.", "HSE06 relaxation of the perfect supercell, and band edges in the primitive cell, in our DFT code (160 atoms): 18 s on one H200.", "HSE06 electron–phonon couplings with the band edges in our DFT code (159 atoms): 187 s on one H100.", "DD-r²SCAN in our DFT code: both charges' relaxations, the points of both curves, and the searches for lower electronic states (159 atoms): 498 s on one H100.", "DD-r²SCAN relaxation of the perfect supercell, and band edges in the primitive cell, in our DFT code (160 atoms): 17 s on one H100.", "HISS in our DFT code: both charges' relaxations, the points of both curves, and the searches for lower electronic states (159 atoms): 387 s on one H100.", "HISS relaxation of the perfect supercell, and band edges in the primitive cell, in our DFT code (160 atoms): 38 s on one H200.", "r²SCAN in our DFT code: both charges' relaxations, the points of both curves, and the searches for lower electronic states (159 atoms): 1,700 s on 32 vCPUs (AMD EPYC 9755).", "r²SCAN relaxation of the perfect supercell, and band edges in the primitive cell, in our DFT code (160 atoms): 28 s on 32 vCPUs (AMD EPYC)."]}